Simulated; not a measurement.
{"formula": "Ba2Ti6O11N2", "space_group": "Cm", "property": "effective masses", "method": {"name": "r²SCAN without spin–orbit coupling or phonons, as the bare bands' conductivity masses, averaged over each edge's carriers at 300 K", "program": "The DFT code and BoltzTraP2 26.3.1"}, "notes": ["A carrier's mass is the harmonic mean over directions.", "The distance to the next band is the least at one k-point, among the states within 0.1 eV of the edge.", "Values are capped at 50 mₑ. A heavier mass is only rough, and the interpolation's noise can make it far too light.", "Coordinates of k are in the reciprocal axes of the conventional cell.", "The remaining notes are on the crystal's structure and ground state.", "The gap in r²SCAN is typically 20 to 30% too narrow, by our tests."], "caution": "Some of these results are doubtful; see the notes after them.", "values": {"electron_mass_mₑ": 4.0, "electron_masses_by_direction_mₑ": {"along b": 1.9, "at 9° from [101]": 6.1, "at 19° from [10−1]": 16}, "electron_density_of_states_mass_mₑ": 3.9, "effective_density_of_conduction_states_at_300_K_per_cm3": 1.9e+20, "conduction_bottom_at": "Γ", "distance_to_the_next_conduction_band_eV": 0.15, "hole_mass_mₑ": 2.4, "hole_masses_by_direction_mₑ": {"along b": 0.82, "along c": 29, "normal to the bc plane": "over 50"}, "hole_density_of_states_mass_mₑ": 9.1, "effective_density_of_valence_states_at_300_K_per_cm3": 6.9e+20, "valence_top_at": "near k = (0.25, 0.08, −0.5)", "distance_to_the_next_valence_band_eV": 0.12}, "structure": {"cell": {"a": 15.221, "b": 3.918, "c": 9.153, "beta": 98.54}, "sites": [["Ba", "2a", 0, 0, 0], ["Ba", "2a", 0.1007, 0, 0.5428], ["Ti", "2a", 0.3035, 0, 0.9874], ["Ti", "2a", 0.3852, 0, 0.3248], ["Ti", "2a", 0.4328, 0, 0.6761], ["Ti", "2a", 0.6764, 0, 0.8675], ["Ti", "2a", 0.7252, 0, 0.1939], ["Ti", "2a", 0.7892, 0, 0.532], ["O", "2a", 0.2544, 0, 0.1976], ["O", "2a", 0.3127, 0, 0.5251], ["O", "2a", 0.3874, 0, 0.8526], ["O", "2a", 0.427, 0, 0.1545], ["O", "2a", 0.4799, 0, 0.4708], ["O", "2a", 0.5491, 0, 0.7625], ["O", "2a", 0.6231, 0, 0.0645], ["O", "2a", 0.687, 0, 0.3836], ["O", "2a", 0.7191, 0, 0.6717], ["O", "2a", 0.8534, 0, 0.3375], ["O", "2a", 0.9146, 0, 0.6504], ["N", "2a", 0.19, 0, 0.8693], ["N", "2a", 0.79, 0, 0.0114]], "relaxed_in": "r²SCAN", "starting_structure": "a calculated one from the Materials Project"}, "ground_state": {"method": "r²SCAN", "program": "dft", "energy_above_hull_meV_per_atom": 17, "magnetic_order": "none"}, "notes_on_the_results": {"notes": ["Holes, whose edge lies at a point near k = (0.25, 0.08, −0.5): 0.82 mₑ along b, 29.3 along c and 230 normal to the bc plane, with a harmonic mean of 2.39. Their density-of-states mass, with all bands and valleys, is 9.12 mₑ. At the edge's own wavevector, the next band lies 0.30 eV lower. Among the states within 0.1 eV of the edge, that vertical distance falls to about 0.12 eV."], "on_the_method": {"known_error": "We have no test on bands as narrow as its electrons', whose masses depend strongly on the functional, and whose real carriers often hop as small polarons, while in our tests the holes' masses of nine semiconductors were 13% off HSE06's."}}, "run_times": {"this_property": ["r²SCAN single point with band energies, 5 runs (21 atoms, 36 k-points): from 18 s (bands at 64 k-points) to 45 s (bands at 320 k-points) on 16 vCPUs (AMD EPYC), summing to 3.0 min.", "r²SCAN single point with band energies (21 atoms, 36 k-points, bands at 1 k-point): 17 s on 4 vCPUs (AMD EPYC).", "BoltzTraP2, band interpolation and Boltzmann transport (21 atoms, 7 bands, 524 irreducible k-points): 8 s on 4 vCPUs (AMD EPYC).", "Together these used 50 vCPU-minutes."]}}